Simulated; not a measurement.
{"formula": "BaAgSe2", "space_group": "P4/nmm", "property": "plasma frequency and Fermi velocity", "method": {"name": "r²SCAN+rVV10", "program": "The DFT code and BoltzTraP2 26.3.1", "known_error": "In our tests on 28 metals, its plasma frequencies missed the measured ones by 13% in the median and were mostly too high, most of all in the magnets Fe and FeSn, at 1.7 and 2.6 times the measured."}, "notes": ["BoltzTraP2 interpolated the bands from 11532 irreducible k-points. The sums over the Fermi surface are at 300 K, without spin–orbit coupling. The plasma frequency is Drude's, unscreened. All electrons are taken to have one mean free path λ, which isn't calculated. Correlations that make electrons heavier are left out."], "caution": "Some of these results are doubtful; see the notes after them.", "values": {"plasma_frequency_eV": 4.29, "rms_fermi_velocity_1e5_m_per_s": 12.3, "resistivity_times_mean_free_path_1e-16_ohm_m2": 32.8, "lowest_plasma_frequency_eV": 0.13, "highest_plasma_frequency_eV": 5.26, "resistivity_times_mean_free_path_along_best_axis_1e-16_ohm_m2": 21.9, "resistivity_times_mean_free_path_along_worst_axis_1e-16_ohm_m2": null}, "structure": {"origin_choice": 2, "cell": {"a": 4.357, "c": 11.043}, "sites": [["Ag", "2a", 0.75, 0.25, 0], ["Ba", "2c", 0.25, 0.25, 0.2818], ["Se", "2b", 0.75, 0.25, 0.5], ["Se", "2c", 0.25, 0.25, 0.8452]], "relaxed_in": "r²SCAN+rVV10", "starting_structure": "a calculated one from the Alexandria database"}, "ground_state": {"method": "r²SCAN+rVV10", "program": "dft", "energy_above_hull_meV_per_atom": 58, "magnetic_order": "none"}, "notes_on_the_results": {"notes": ["The plasma frequency is 5.26 eV in the ab plane and 0.13 along c, with a root mean square of 4.29. On their own k-mesh, these sums have 0.12 states per eV and atom at the Fermi level.", "The resistivity times λ is 21.9 × 10⁻¹⁶ Ω m² in the ab plane and 32000 along c, with a harmonic mean of 32.8. A product of over 999 isn't given as a value, since it is only rough, and the k-mesh's noise can make it far too low.", "A plasma frequency under 0.2 eV may be mostly the k-mesh's noise."]}, "run_times": {"this_property": ["r²SCAN+rVV10 single point with band energies (8 atoms, 256 k-points, bands at 50 k-points): 21 s on 4 vCPUs (AMD EPYC).", "r²SCAN+rVV10 single point with band energies, 20 runs (8 atoms, 256 k-points): from 7 s (bands at 105 k-points) to 39 s (bands at 1,647 k-points) on 16 vCPUs (AMD EPYC), summing to 8.0 min.", "BoltzTraP2, band interpolation and Boltzmann transport, 5 runs (8 atoms, 2 bands): from 4 s (252 irreducible k-points) to 24 s (1,632 irreducible k-points) on 4 vCPUs (AMD EPYC), summing to 47 s.", "BoltzTraP2, band interpolation and Boltzmann transport, 2 runs (8 atoms, 2 bands): 84 s (4,301 irreducible k-points) and 14 min (11,532 irreducible k-points) on 32 vCPUs (AMD EPYC).", "Together these used 10 vCPU-hours."]}}